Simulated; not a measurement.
{"formula": "Ag4CdSi2S7", "space_group": "Cc", "property": "point defect", "of": {"defect": "S on Cd's site"}, "method": {"name": "r²SCAN supercell at one k-point, searched from several starting structures in PBEsol, corrected for its size, and set against HSE06's band edges", "program": "VASP 6.6.1, with our DFT code for the band edges and the permittivity, and pydefect 0.10.1 for the correction", "known_error": "This sort of defect wasn't checked systematically, but donors' levels deeper than 0.1 eV were 0.4 eV from measured ones on average, and anion vacancies' 0.6 eV, and localised holes were up to 0.8 eV too deep; formation energies were 0.5 eV off for Schottky and Frenkel pairs, nearly all in halides, and a like calculation of neutral oxygen vacancies was 0.8 eV off."}, "notes": ["Charges from +4 to −2 were calculated, in a supercell of 84 atoms whose images lie 10.6 Å apart. There, at one mean-value k-point, away from Γ, VASP relaxed 27 defect structures with PBEsol, and then, with r²SCAN, the best at each charge that the defect held. A relaxation stops, often at its first step in the second functional, once it is predicted to gain under 4 meV more in the first or 8 meV in the second, and that gain is counted. One that runs out of steps may have up to 50 meV left. The size correction (after Kumagai and Oba) uses a static permittivity of 9.4 to 9.5 by axis.", "The remaining notes are on the crystal's structure and ground state.", "r²SCAN puts Cu's and Ag's filled d levels too high, so such a compound's gap is typically 0.6 to 1.1 eV too narrow, and can close."], "caution": "Some of these results are doubtful; see the notes after them.", "structure": {"cell": {"a": 17.219, "b": 6.712, "c": 10.566, "beta": 93.35}, "sites": [["Ag", "4a", 0, 0.1034, 0], ["Ag", "4a", 0.0675, 0.2875, 0.3618], ["Ag", "4a", 0.219, 0.3033, 0.077], ["Ag", "4a", 0.2705, 0.1688, 0.46], ["Cd", "4a", 0.426, 0.1659, 0.1719], ["Si", "4a", 0.1362, 0.1856, 0.7157], ["Si", "4a", 0.3457, 0.3276, 0.7883], ["S", "4a", 0.0475, 0.3237, 0.8185], ["S", "4a", 0.1088, 0.1121, 0.1717], ["S", "4a", 0.1591, 0.3472, 0.5535], ["S", "4a", 0.2416, 0.1769, 0.8528], ["S", "4a", 0.3173, 0.3661, 0.2633], ["S", "4a", 0.3861, 0.1952, 0.6218], ["S", "4a", 0.4312, 0.2795, 0.9381]], "relaxed_in": "r²SCAN", "starting_structure": "a guess, made by putting other elements into another crystal's structure, and relaxing or resizing it with learned potentials"}, "values": {"host_band_gap_eV": 2.38, "stable_charges": null, "transition_levels": [{"charges": "0/-1", "above_valence_band_eV": null, "below_conduction_band_eV": null}, {"charges": "-1/-2", "above_valence_band_eV": 1.41, "below_conduction_band_eV": 0.97, "kind": "hole localised at the defect"}], "formation_energy_with_fermi_level_at_valence_band_top_eV": {"0": 1.17, "-1": 2.12, "-2": 3.54}, "formation_energy_with_fermi_level_in_mid_gap_eV": 0.93, "growth_for_these_energies": {"favours_the_defect": "most", "chemical_potentials_from_elements_at_0_K_eV": {"S": 0.0, "Cd": -1.78}, "in_equilibrium_with": ["elemental S", "solid SiS₂ from the Materials Project", "solid Ag₁₀Si₃S₁₁ from the Materials Project", "solid Ag₂CdSiS₄ (structure by analogy)"]}, "opposite_growth": {"chemical_potentials_from_elements_at_0_K_eV": {"S": -0.55, "Cd": -1.22}, "in_equilibrium_with": ["elemental Ag", "solid SiS₂ from the Materials Project", "solid Ag₁₀Si₃S₁₁ from the Materials Project", "solid Ag₂CdSiS₄ (structure by analogy)"], "adds_to_formation_energy_eV": 1.11}, "unpaired_electrons": {"0": 0, "-1": 1, "-2": 0}, "capture_of_a_carrier": {"charge_before": -1, "captures": "electron", "zero_phonon_line_eV": 0.97, "relaxation_energy_eV": 0.36, "mean_phonon_energy_meV": 41, "huang_rhys_factor": null, "classical_barrier_to_nonradiative_capture_eV": 0.25, "emission_peak_if_radiative_eV": 0.6, "emission_width_at_300_K_eV": 0.35}}, "ground_state": {"method": "r²SCAN", "program": "our DFT code", "energy_above_hull_meV_per_atom": 5, "magnetic_order": "none"}, "notes_on_the_results": {"notes": ["Aligned by the mean electrostatic potential, HSE06's valence-band top lies 0.50 eV below r²SCAN's, and its conduction-band bottom 0.19 eV above r²SCAN's, whose gap is 1.69 eV with the supercell's settings. Unless it is said below, a deep level stays put while those edges move, so its depth changes by that edge's shift.", "The level (0/−1) isn't settled, since if the localised hole comes out too deep, it comes out too near the valence band. The crossing (0/−2) doesn't depend on that, and lies 1.19 eV above the valence-band top. At the level (−1/−2) the hole is localised on and around one S (one with 1 S neighbour). Its energy is taken from the orbital that it empties, in the distorted cell with that orbital filled, since r²SCAN would spread it out, and moves with the valence-band top from r²SCAN to HSE06. It isn't known whether the defect can turn positive.", "At a charge of 0, it has 3 S at 2.02 to 2.71 Å, where Cd had 4 S at 2.53 to 2.59 Å (of which 1 S is now 3.32 Å away), and lies 0.8 Å off the site. At a charge of −2, it has 1 S at 2.09 Å, where Cd had 4 S at 2.53 to 2.59 Å (of which 3 S are now 2.93 to 3.89 Å away), and lies 1.7 Å off the site, and one Ag atom has moved 1.5 Å towards the defect's site. At a charge of −1 the defect has the localised hole. 41% of its orbital is on one S, with 23% on another S and 12% on one Ag nearby. The first S's bond to S, of 2.09 Å, shortens by 0.08 Å.", "At a charge of +2 it or the atoms near it can rearrange, but the best such structure that was found seems to miss being stable by 0.62 eV (which isn't settled) where it comes nearest: it has 2 S at 2.07 to 2.11 Å, where Cd had 4 S at 2.53 to 2.59 Å (of which 2 S are now 2.90 to 3.31 Å away), and lies 0.9 Å off the site.", "These energies put the crystal 5 meV per atom above its competing phases of other formulas, which is within the functional's error, so it is taken as level with them, which narrows the chemical potentials' range or fixes them.", "At a charge of −1 the defect can capture an electron from the conduction-band bottom, which frees 0.97 eV. The atoms then move, by 5.1 amu^½ Å in mass-weighted distance, and give 0.36 eV to phonons, so the emission peaks at 0.60 eV. Of that relaxation, 0.12 eV is the correction for the cell's size, mostly for the ions' polarisation beyond it. The motion and its forces are only those within the cell. By the forces that set off that motion, the phonons' mean energy is 41 meV, and so the Huang–Rhys factor is 8.9. That makes the band 0.29 eV wide at half its height in the cold, and 0.35 eV at 300 K. The two states' parabolas cross 0.25 eV up, which is the classical barrier to capture without light. Any error in HSE06's gap passes into these energies. Stiff modes rule the phonons' mean energy, and far softer ones the atoms' motion, so that Huang–Rhys factor can't be trusted. In our tests in GaN, this method's emission peaks were 0.15 to 0.9 eV too low.", "This method gives each carrier all of its band edge's move from r²SCAN to HSE06, or none of it, though a carrier may really take a part. Carriers that several atoms near the defect share are given none, which may leave the calculated state too low at a charge of 0. Carriers in a wide orbital are given all of it, which raises the calculated state by 1.0 eV at a charge of +2 and 0.5 eV at +1, and may be too much. So the energy at a charge of +2 or +1 turns on that, and isn't settled. That leaves the list of stable charges and the level (0/−1) unsettled.", "The charge +1 would be stable if its energy weren't taken to move with the valence-band top from r²SCAN to HSE06. In our runs HSE06 gave about two thirds of such defects a positive charge, so any level near that band may be wrong, and +1 may be stable.", "These numbers aren't settled, and are only for information. The charges that came out stable are 0, −1 and −2. With the Fermi level at the valence-band top, the formation energy came out at 1.78 eV at a charge of +2 and 1.32 eV at +1. Counted from the valence-band top, the runs put the level (0/−1) at 0.96 eV.", "With the Fermi level less than 0.61 eV below the conduction-band bottom its energy is below zero, so it would form until it had pushed the Fermi level back.", "The charge −1 is stable by only 0.23 eV, which is within this method's error, so it may not be stable at all. Only the nearest neighbours are listed, so longer bonds may be left out."]}, "run_times": {"this_property": ["Our DFT code, r²SCAN single point (28 atoms, 24 k-points): 44 s on 4 vCPUs (AMD EPYC).", "Our DFT code, HSE06 single point with band energies (28 atoms, 30 k-points, bands at 2 k-points): 7.4 min on 32 vCPUs (AMD EPYC).", "Our DFT code, r²SCAN single point with band energies (28 atoms, 36 k-points, bands at 4 k-points): 16 s on 16 vCPUs (AMD EPYC).", "Our DFT code, r²SCAN DFPT Γ-point phonons, permittivity and Born charges with their ground state (28 atoms, 24 k-points, further k-points of its own for the field's response): 5.5 min on 16 vCPUs (AMD EPYC).", "pydefect, finite-size charge corrections, 31 runs: 2 to 5 s each on 4 vCPUs (Intel Xeon), summing to 70 s.", "Its runs, timed or not, include those on the perfect crystal, and any on an element, but not those behind its hull of competing phases."]}}